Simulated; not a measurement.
{"formula": "Ba4PdAs", "space_group": "P2/m", "property": "one free layer's structure and bands, and the energy to peel it off the crystal", "method": {"name": "r²SCAN+rVV10", "program": "dft", "known_error": "In our tests its exfoliation energies lay within the wide scatter of measurements for three crystals and 35% under the one measurement for a fourth, and of gapless layers only graphene has been compared, whose work function it put 0.3 eV too low."}, "notes": ["The layer's values leave out spin–orbit coupling.", "The layer was relaxed with about 14 Å of vacuum between its images, keeping its symmetry, and wasn't tested for distortions or unstable vibrations. Its cell is converged to about 0.3% by its stress, with any steps made between relaxations in fixed cells.", "The space group and the ground state are the bulk crystal's, as are the sizes of the errors in the later notes, though their warnings about the method hold for the layer too."], "caution": "Some of these results are doubtful; see the notes after them.", "values": {"exfoliation_energy_meV_per_Å2": 34.6, "exfoliation_energy_meV_per_atom": 218, "layer_band_gap_eV": 0.0, "layer_states_at_fermi_level_per_eV_per_atom": 1.0, "layer_work_function_eV": 2.68, "layer_magnetic_order": "none", "layer_thickness_between_outermost_nuclei_Å": 3.37, "layer_strain_when_freed_percent": {"least": 1.1, "greatest": 1.6}, "layer_spacing_in_the_crystal_Å": 7.76, "shortest_contact_between_layers_Å": 5.06}, "structure": {"free_layer": {"layer_group_in_its_standard_setting": "p2/m11", "cell": {"a": 4.701, "b": 8.263, "gamma": 90.0}, "columns": ["element", "x", "y", "height_Å"], "atoms": [["Ba", 0.5, 0.6676, -1.683], ["Ba", 0.0, 0.1791, -1.653], ["Ba", 0.0, 0.8209, 1.653], ["Ba", 0.5, 0.3324, 1.683], ["Pd", 0.0, 0.5, 0.0], ["As", 0.5, 0.0, 0.0]], "relaxed_in": "r²SCAN+rVV10"}, "bulk_crystal": {"cell": {"a": 8.188, "b": 4.65, "c": 8.134, "beta": 108.6}, "sites": [["Ba", "2m", 0.2234, 0, 0.745], ["Ba", "2n", 0.2236, 0.5, 0.2409], ["Pd", "1a", 0, 0, 0], ["As", "1f", 0, 0.5, 0.5]], "relaxed_in": "r²SCAN+rVV10", "starting_structure": "a calculated one from the Alexandria database"}}, "ground_state": {"method": "r²SCAN+rVV10", "program": "dft", "energy_above_hull_meV_per_atom": 80, "magnetic_order": "none"}, "notes_on_the_results": {"notes": ["Those differ slightly, which adds to the error of any difference between the runs, and can by itself fail a check.", "The shortest contact between the crystal's layers is Ba–Ba, which may be partly a chemical bond, unlike those in the van der Waals crystals of our tests."]}, "run_times": {"this_property": ["r²SCAN+rVV10 single point, 9 runs (6 atoms, 756 k-points): 14 to 31 s each on 16 vCPUs (AMD EPYC), summing to 3.3 min.", "r²SCAN+rVV10 single point, 2 runs (6 atoms, 84 k-points, cell with vacuum): 63 to 67 s each on 4 vCPUs (AMD EPYC).", "r²SCAN+rVV10 single point, 2 runs (6 atoms, 84 k-points, spin-polarised, cell with vacuum): 1.9 to 2.2 min each on 16 vCPUs (AMD EPYC).", "r²SCAN+rVV10 relaxation in a fixed cell, 4 runs (6 atoms, 84 k-points, cell with vacuum): from 68 s to 75 s (both of those: 4 steps) on 16 vCPUs (AMD EPYC), summing to 4.8 min.", "r²SCAN+rVV10 single point with band energies (6 atoms, 84 k-points, bands at 108 k-points, cell with vacuum): 27 s on 16 vCPUs (AMD EPYC).", "Together these used 3.5 vCPU-hours."]}}